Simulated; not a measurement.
{"subject": "A step of wet etching: the Si–H bond of Si(OH)₂F–H, attacked in water by OH⁻, with 3 further water molecules", "context": "The molecule can be a dissolved product of etching. The etchant is met in TMAH, KOH and ammonia baths. Clusters and etchants are crossed systematically, so this needn't be a workable etch, and one step's rate isn't a film's etch rate.", "cluster_smiles": "O[Si:1](O)(F)[H:2]", "etchant_smiles": "[OH-:3]", "numbered_atoms": "1 is the centre, 2 leaves it, and 3 or an atom like it attacks. Protons on N, O, S and halogens are free to move, so the names are of the starting forms.", "total_charge": -1, "method": {"search": "A learned potential (OrbMol-v2), with a correction for the solvent that we fitted to DFT, searched at random for the complexes, intermediates and saddles, with protons passing directly or by way of the other molecules. It kept only paths on which the named etchant breaks the named bond, though a water may bind the centre too, and which leave the cluster's other bonds whole. So an attack by another of the molecules, on another bond or on a capping group may be faster. Most of that search ran on a quicker network that we taught to copy the potential, which then refined the lowest. All structures are closed shells, so no path by way of radicals, or of the solid's own electrons and holes, was searched.", "structures_and_vibrations": "B3LYP-D4 in PySCF, in a C-PCM continuum of water with SMD's radii (but at least 2 Å for metals), then converged the lowest candidates, followed each saddle downhill to both its ends by relaxations in short steps, and gave the vibrations, by differences of its forces. Its basis is def2-SVP on H to F, and def2-TZVP on heavier atoms without the main groups' f functions, with diffuse functions on N, chalcogens and halogens. Every structure, vibration and energy here is from DFT or beyond. ", "energies": "Final energies are single points by PySCF, in the def2-TZVPD basis with density fitting, in SMD's continuum of water at 25 °C, with SMD18's radii for Br and I and at least 2 Å for each metal. Elements past Kr have def2's scalar-relativistic core potentials, and there is no other relativity, no spin–orbit coupling and no counterpoise correction. The second continuum is C-PCM, with 1.2 times the van der Waals radii (1.32 Å for H, and at least 2.4 Å for metals) and no surface tensions. The values in a vacuum are on the same structures. There most ions with two or more negative charges don't bind their last electrons, which only the basis holds in. CCSD(T) is a composite estimate of its basis limit in a vacuum, with ωB97M-V's solvation energy added: Hartree–Fock in quadruple zeta, MP2's correlation extrapolated from triple and quadruple zeta (both by PySCF), and Psi4's DLPNO-CCSD(T) less its local MP2 in triple zeta, with its normal cut-offs, but for a tight one on pairs and looser ones on triples. The bases are jun-cc-pV(n+d)Z for H, B to F and Al to Cl, cc-pwCVnZ for the d block, and aug-cc-pwCVnZ less its highest diffuse shell for the heavier p block, with core potentials from Cu on. The d block's outer cores and the heavier p block's d shells are correlated, and other cores are frozen. On 14 small reactions of ours, the local approximation was 0.014 eV (0.6% of their mean size) from canonical CCSD(T) on average, and at most 0.04 eV (3%), and bound every complex a little too weakly.", "charges_and_bond_orders": "Charges, Wiberg's bond orders (both in intrinsic atomic orbitals) and frontier levels are ωB97M-V's in SMD. Atoms are numbered by their lines in that point's own structure, and angles are in degrees.", "free_energies": "A free energy adds to each method's energy the zero-point and thermal terms of a rigid rotor and harmonic oscillator, with Grimme's free-rotor entropy for soft modes, at 1 mol/L. Each state is the lowest arrangement that was found for it, with no symmetry number or entropy of conformers, so values are for one bond. Changes of conformer and of hydrogen bonds, the moves of protons away from an intermediate's centre or within the reactants' and products' complexes, and a metal's uptake of water are all taken to be fast.", "barriers_and_rates": "The barrier is the largest rise in free energy along the path, from the separate reactants, their complex, or any intermediate that is reached before that rise's top. B3LYP-D4, with estimated thermal terms, judges which minima off the path are so reached. But where such a minimum seemed deep enough to raise the barrier, and its way in lay within about 30 kJ/mol of that top, ωB97M-V at 25 °C settles it for all methods. Every method's barrier is along the path that is lowest by ωB97M-V, which needn't be its own lowest. Rates are Eyring's, with no tunnelling or recrossing. The continuum is that of pure water at 25 °C at every temperature, which is a rough stand-in for a hot or concentrated bath, and its own entropy is counted in the energy. Bringing molecules together costs a gas's entropy here, so a barrier from the separate reactants probably grows too fast with temperature, by roughly 15 kJ/mol in 100 K, and these rates give no reliable activation energy."}, "known_errors": "These calculations missed their check against measurements, in every method. On 31 measured rates of molecules in water, ωB97M-V's barriers are 13 kJ/mol (17%) off on average, which is over a hundredfold in rate. It orders 49 of 53 clearly different pairs of molecules' rates rightly, but its differences are about as far off as the measured ones are large. Against 19 etch rates of Si, Ge and their compounds, each taken as one site's barrier, it's 27 kJ/mol (30%) off, and orders only 16 of 21 clear pairs rightly, so it doesn't predict selectivities. Its 22 activation energies are 30 kJ/mol (51%) too low on average. No molecule tested an oxidation, fluoride's attack on Si, or any bond of Si or Ge but Si–O, and nothing tested HfO₂, ZrO₂, a low-k film or any III–V compound but AlN. For Si–Si and Si–H bonds, ωB97M-V's barriers are 4 kJ/mol (5%) off on average against five etch rates of silicon, in baths with no oxidant. Water's own path also runs in such a bath, so a barrier above water's doesn't mean that this etchant slows the step. In our own tests, three new searches in place of the one, with an earlier and less thorough way of following them up, moved 102 barriers by 4 kJ/mol (6%) on average, 13 of them by over 10, and by at most 26. Converging and vibrating the structures again in a triple-zeta basis on every atom moved 21 smaller cases' barriers by 1.2 kJ/mol (1.4%) on average, and by at most 4. The forces leave out the grid's response. Adding it, on a finer grid, moved 34 structures' free energies by 0.3 kJ/mol on average (0.4% of a typical barrier), and by at most 3.", "separate_reactants": {"about": "The zero of every level is the cluster alone at 1 mol/L, and the etchant together with its waters at 1 mol/L, each in the continuum.", "cluster": {"centre": "Si2", "centre's_charge": 1.76, "centre's_neighbours": [{"atoms": "Si2–H6", "group": "H, which leaves", "length_ang": 1.46, "bond_order": 0.87, "charge": -0.2}, {"atoms": "Si2–O1", "group": "OH", "length_ang": 1.628, "bond_order": 0.79, "charge": -0.91, "hydrogen_bonds_accepted": 0, "angle_from_the_leaving_atom": 108}, {"atoms": "Si2–O3", "group": "OH", "length_ang": 1.628, "bond_order": 0.79, "charge": -0.91, "hydrogen_bonds_accepted": 0, "angle_from_the_leaving_atom": 108}, {"atoms": "Si2–F4", "group": "F", "length_ang": 1.62, "bond_order": 0.61, "charge": -0.59, "hydrogen_bonds_accepted": 0, "angle_from_the_leaving_atom": 109}], "highest_filled_eV": -11.949, "lowest_empty_eV": 0.835}, "etchant_with_its_waters": {"molecules": "OH⁻ + 3 H₂O", "highest_filled_eV": -9.85}}, "mechanism": "associative: the centre takes a new group, and the bond breaks afterwards", "lowest_path_found": [{"point": "the reactants' complex", "molecules": "SiH₂O₂F⁻ + 4 H₂O", "free_energy_at_25_C_kJ_per_mol": {"ωB97M-V": -21.2, "PBE0-D3(BJ)": -23.2, "r²SCAN-D4": -27.3, "LC-ωPBE-D3(BJ)": -15.7, "CCSD(T)": -20.2, "ωB97M-V in C-PCM": -26.3}, "energy_without_thermal_terms_by_ωB97M-V_kJ_per_mol": -97.4, "centre": "Si2", "centre's_charge": 1.67, "centre's_neighbours": [{"atoms": "Si2–H5", "group": "H, which leaves", "length_ang": 1.478, "bond_order": 0.83, "charge": -0.25}, {"atoms": "Si2–O1", "group": "OH", "length_ang": 1.646, "bond_order": 0.75, "charge": -0.96, "hydrogen_bonds_accepted": 0, "angle_from_the_leaving_atom": 106}, {"atoms": "Si2–O3", "group": "O", "length_ang": 1.582, "bond_order": 0.99, "charge": -1.1, "hydrogen_bonds_accepted": 2, "angle_from_the_leaving_atom": 116}, {"atoms": "Si2–F4", "group": "F", "length_ang": 1.648, "bond_order": 0.56, "charge": -0.62, "hydrogen_bonds_accepted": 0, "angle_from_the_leaving_atom": 103}]}, {"point": "saddle 1", "what": "Between the two ends of its descents, Si2–O9 forms.", "unstable_mode_per_cm": "84i", "that_mode_mostly_changes": ["Si2–O9"], "free_energy_at_25_C_kJ_per_mol": {"ωB97M-V": 25.4, "PBE0-D3(BJ)": 23.4, "r²SCAN-D4": 15.3, "LC-ωPBE-D3(BJ)": 31.3, "CCSD(T)": 28.7, "ωB97M-V in C-PCM": 13.8}, "energy_without_thermal_terms_by_ωB97M-V_kJ_per_mol": -42.1, "centre": "Si2", "centre's_charge": 1.73, "centre's_neighbours": [{"atoms": "Si2–H5", "group": "H, which leaves", "length_ang": 1.465, "bond_order": 0.82, "charge": -0.24}, {"atoms": "Si2–O1", "group": "OH", "length_ang": 1.63, "bond_order": 0.78, "charge": -0.94, "hydrogen_bonds_accepted": 0, "angle_from_the_leaving_atom": 116}, {"atoms": "Si2–O3", "group": "OH", "length_ang": 1.629, "bond_order": 0.78, "charge": -0.94, "hydrogen_bonds_accepted": 0, "angle_from_the_leaving_atom": 116}, {"atoms": "Si2–F4", "group": "F", "length_ang": 1.637, "bond_order": 0.57, "charge": -0.62, "hydrogen_bonds_accepted": 0, "angle_from_the_leaving_atom": 103}, {"atoms": "Si2–O9", "group": "OH", "length_ang": 2.817, "bond_order": 0.1, "charge": -0.94, "hydrogen_bonds_accepted": 2, "angle_from_the_leaving_atom": 71}]}, {"point": "intermediate 1", "what": "an adduct", "molecules": "SiH₄O₃F⁻ + 3 H₂O", "free_energy_at_25_C_kJ_per_mol": {"ωB97M-V": -20.1, "PBE0-D3(BJ)": -14.7, "r²SCAN-D4": -18.9, "LC-ωPBE-D3(BJ)": -14.2, "CCSD(T)": -18.3, "ωB97M-V in C-PCM": -26.2}, "energy_without_thermal_terms_by_ωB97M-V_kJ_per_mol": -101.5, "centre": "Si2", "centre's_charge": 1.68, "centre's_neighbours": [{"atoms": "Si2–H5", "group": "H, which leaves", "length_ang": 1.487, "bond_order": 0.8, "charge": -0.27}, {"atoms": "Si2–O1", "group": "OH", "length_ang": 1.756, "bond_order": 0.56, "charge": -0.92, "hydrogen_bonds_accepted": 1, "angle_from_the_leaving_atom": 93}, {"atoms": "Si2–O3", "group": "OH", "length_ang": 1.696, "bond_order": 0.67, "charge": -0.9, "hydrogen_bonds_accepted": 1, "angle_from_the_leaving_atom": 118}, {"atoms": "Si2–F4", "group": "F", "length_ang": 1.777, "bond_order": 0.45, "charge": -0.69, "hydrogen_bonds_accepted": 0, "angle_from_the_leaving_atom": 88}, {"atoms": "Si2–O6", "group": "OH", "length_ang": 1.695, "bond_order": 0.67, "charge": -0.89, "hydrogen_bonds_accepted": 1, "angle_from_the_leaving_atom": 122}]}, {"point": "saddle 2", "what": "Between the two ends of its descents, Si2–H5 breaks.", "unstable_mode_per_cm": "368i", "that_mode_mostly_changes": ["Si2–H5"], "free_energy_at_25_C_kJ_per_mol": {"ωB97M-V": 24.6, "PBE0-D3(BJ)": 20.2, "r²SCAN-D4": 12.2, "LC-ωPBE-D3(BJ)": 31.5, "CCSD(T)": 32.3, "ωB97M-V in C-PCM": 20.1}, "energy_without_thermal_terms_by_ωB97M-V_kJ_per_mol": -41.6, "centre": "Si2", "centre's_charge": 1.9, "centre's_neighbours": [{"atoms": "Si2–H5", "group": "H, which leaves", "length_ang": 2.305, "bond_order": 0.19, "charge": -0.44}, {"atoms": "Si2–O1", "group": "OH", "length_ang": 1.639, "bond_order": 0.75, "charge": -0.93, "hydrogen_bonds_accepted": 0, "angle_from_the_leaving_atom": 83}, {"atoms": "Si2–O3", "group": "OH", "length_ang": 1.639, "bond_order": 0.75, "charge": -0.93, "hydrogen_bonds_accepted": 0, "angle_from_the_leaving_atom": 82}, {"atoms": "Si2–F4", "group": "F", "length_ang": 1.642, "bond_order": 0.56, "charge": -0.63, "hydrogen_bonds_accepted": 0, "angle_from_the_leaving_atom": 180}, {"atoms": "Si2–O6", "group": "OH", "length_ang": 1.639, "bond_order": 0.75, "charge": -0.93, "hydrogen_bonds_accepted": 0, "angle_from_the_leaving_atom": 82}]}, {"point": "intermediate 2", "what": "an intermediate with the bond broken and a new group on the centre", "molecules": "SiH₃O₃F + H⁻ + 3 H₂O", "free_energy_at_25_C_kJ_per_mol": {"ωB97M-V": 2.6, "PBE0-D3(BJ)": -6.1, "r²SCAN-D4": -14.7, "LC-ωPBE-D3(BJ)": 9.1, "CCSD(T)": 10.2, "ωB97M-V in C-PCM": -7.7}, "energy_without_thermal_terms_by_ωB97M-V_kJ_per_mol": -61.2, "centre": "Si2", "centre's_charge": 1.99, "centre's_neighbours": [{"atoms": "Si2–H5", "group": "H, which leaves", "length_ang": 4.141, "bond_order": 0, "charge": -0.53}, {"atoms": "Si2–O1", "group": "OH", "length_ang": 1.623, "bond_order": 0.78, "charge": -0.96, "hydrogen_bonds_accepted": 0, "angle_from_the_leaving_atom": 75}, {"atoms": "Si2–O3", "group": "OH", "length_ang": 1.624, "bond_order": 0.78, "charge": -0.96, "hydrogen_bonds_accepted": 0, "angle_from_the_leaving_atom": 75}, {"atoms": "Si2–F4", "group": "F", "length_ang": 1.612, "bond_order": 0.61, "charge": -0.6, "hydrogen_bonds_accepted": 0, "angle_from_the_leaving_atom": 180}, {"atoms": "Si2–O6", "group": "OH", "length_ang": 1.624, "bond_order": 0.78, "charge": -0.96, "hydrogen_bonds_accepted": 0, "angle_from_the_leaving_atom": 75}]}, {"point": "saddle 3", "what": "Between the two ends of its descents, H11 moves from O3 to H5.", "unstable_mode_per_cm": "922i", "that_mode_mostly_changes": ["H5–H11", "O3–H11"], "free_energy_at_25_C_kJ_per_mol": {"ωB97M-V": -1.3, "PBE0-D3(BJ)": -8.0, "r²SCAN-D4": -19.9, "LC-ωPBE-D3(BJ)": 5.5, "CCSD(T)": 6.0, "ωB97M-V in C-PCM": -7.8}, "energy_without_thermal_terms_by_ωB97M-V_kJ_per_mol": -58.7, "note": "By ωB97M-V, with the thermal terms, it lies under a neighbouring minimum, and so is no barrier from that side.", "centre": "Si2", "centre's_charge": 1.96, "centre's_neighbours": [{"atoms": "Si2–H5", "group": "H, which leaves", "length_ang": 3.386, "bond_order": 0, "charge": -0.45}, {"atoms": "Si2–O1", "group": "OH", "length_ang": 1.632, "bond_order": 0.76, "charge": -0.95, "hydrogen_bonds_accepted": 0, "angle_from_the_leaving_atom": 119}, {"atoms": "Si2–O3", "group": "OH", "length_ang": 1.603, "bond_order": 0.87, "charge": -1.01, "hydrogen_bonds_accepted": 0, "angle_from_the_leaving_atom": 35}, {"atoms": "Si2–F4", "group": "F", "length_ang": 1.625, "bond_order": 0.59, "charge": -0.6, "hydrogen_bonds_accepted": 0, "angle_from_the_leaving_atom": 133}, {"atoms": "Si2–O6", "group": "OH", "length_ang": 1.635, "bond_order": 0.75, "charge": -0.95, "hydrogen_bonds_accepted": 0, "angle_from_the_leaving_atom": 81}], "other_changing_bonds": [{"atoms": "O3–H11", "length_ang": 1.143, "bond_order": 0.48}, {"atoms": "H5–H11", "length_ang": 1.115, "bond_order": 0.39}]}, {"point": "the products' complex", "molecules": "SiH₂O₃F⁻ + H₂ + 3 H₂O", "free_energy_at_25_C_kJ_per_mol": {"ωB97M-V": -107.1, "PBE0-D3(BJ)": -100.2, "r²SCAN-D4": -113.0, "LC-ωPBE-D3(BJ)": -100.2, "CCSD(T)": -109.0, "ωB97M-V in C-PCM": -111.9}, "energy_without_thermal_terms_by_ωB97M-V_kJ_per_mol": -148.9, "centre": "Si2", "centre's_charge": 1.93, "centre's_neighbours": [{"atoms": "Si2–H5", "group": "H₂, which leaves", "length_ang": 3.921, "bond_order": 0, "charge": 0.0}, {"atoms": "Si2–O1", "group": "OH", "length_ang": 1.653, "bond_order": 0.71, "charge": -0.93, "hydrogen_bonds_accepted": 0}, {"atoms": "Si2–O3", "group": "OH", "length_ang": 1.637, "bond_order": 0.75, "charge": -0.96, "hydrogen_bonds_accepted": 0}, {"atoms": "Si2–F4", "group": "F", "length_ang": 1.641, "bond_order": 0.57, "charge": -0.61, "hydrogen_bonds_accepted": 0}, {"atoms": "Si2–O7", "group": "O", "length_ang": 1.576, "bond_order": 0.99, "charge": -1.09, "hydrogen_bonds_accepted": 2}], "imaginary_modes_counted_as_real_per_cm": ["41i", "27i"]}], "barrier": {"at_25_C_kJ_per_mol": {"ωB97M-V": 46.6, "PBE0-D3(BJ)": 46.7, "r²SCAN-D4": 42.6, "LC-ωPBE-D3(BJ)": 47.1, "CCSD(T)": 52.6, "ωB97M-V in C-PCM": 46.4}, "range_over_the_methods_kJ_per_mol": 10.0, "that_range_as_percent_of_ωB97M-V's_barrier": 21, "by_ωB97M-V_it_runs": "from the reactants' complex to saddle 1", "its_parts_by_ωB97M-V_kJ_per_mol": {"energy_in_a_vacuum": 48.0, "the_continuum": 7.4, "zero_point_energy": -10.8, "thermal_enthalpy": -2.2, "minus_T_times_entropy": 4.2}, "the_same_rise_by_the_structures'_B3LYP-D4_kJ_per_mol": 49.7}, "rates": [{"celsius": 25, "barrier_by_ωB97M-V_kJ_per_mol": 46.6, "log10_of_the_rate_per_second_with_1_mol_per_L_of_etchant": {"ωB97M-V": 4.6, "PBE0-D3(BJ)": 4.6, "r²SCAN-D4": 5.3, "LC-ωPBE-D3(BJ)": 4.5, "CCSD(T)": 3.6, "ωB97M-V in C-PCM": 4.7}, "log10_of_the_dilute_rate_constant_from_the_separate_reactants_by_ωB97M-V_L_per_mol_s": 8.3}, {"celsius": 80, "barrier_by_ωB97M-V_kJ_per_mol": 47.1, "log10_of_the_rate_per_second_with_1_mol_per_L_of_etchant": {"ωB97M-V": 5.9, "PBE0-D3(BJ)": 5.9, "r²SCAN-D4": 6.5, "LC-ωPBE-D3(BJ)": 5.9, "CCSD(T)": 5.0, "ωB97M-V in C-PCM": 6.0}}], "another_path": {"mechanism": "associative: the centre takes a new group, and the bond breaks afterwards", "points": ["the reactants' complex", "saddle 1", "intermediate 1", {"point": "saddle 4", "what": "Between the two ends of its descents, Si2–H5 breaks and H18 moves from O9 to H5.", "unstable_mode_per_cm": "713i", "that_mode_mostly_changes": ["O9–H18", "H5–H18"], "free_energy_at_25_C_kJ_per_mol": {"ωB97M-V": 39.0, "PBE0-D3(BJ)": 32.0, "r²SCAN-D4": 15.9, "LC-ωPBE-D3(BJ)": 45.4, "CCSD(T)": 46.0, "ωB97M-V in C-PCM": 31.3}, "energy_without_thermal_terms_by_ωB97M-V_kJ_per_mol": -27.7, "centre": "Si2", "centre's_charge": 1.88, "centre's_neighbours": [{"atoms": "Si2–H5", "group": "H₂, which leaves", "length_ang": 2.003, "bond_order": 0.23, "charge": -0.32}, {"atoms": "Si2–O1", "group": "OH", "length_ang": 1.639, "bond_order": 0.76, "charge": -0.94, "hydrogen_bonds_accepted": 0, "angle_from_the_leaving_atom": 86}, {"atoms": "Si2–O3", "group": "OH", "length_ang": 1.661, "bond_order": 0.71, "charge": -0.92, "hydrogen_bonds_accepted": 0, "angle_from_the_leaving_atom": 80}, {"atoms": "Si2–F4", "group": "F", "length_ang": 1.654, "bond_order": 0.54, "charge": -0.63, "hydrogen_bonds_accepted": 0, "angle_from_the_leaving_atom": 174}, {"atoms": "Si2–O6", "group": "OH", "length_ang": 1.64, "bond_order": 0.76, "charge": -0.94, "hydrogen_bonds_accepted": 0, "angle_from_the_leaving_atom": 86}], "other_changing_bonds": [{"atoms": "H5–H18", "length_ang": 0.971, "bond_order": 0.51}, {"atoms": "O9–H18", "length_ang": 1.289, "bond_order": 0.37}]}, "the products' complex"], "barrier_at_25_C_kJ_per_mol": {"ωB97M-V": 60.2, "PBE0-D3(BJ)": 55.3, "r²SCAN-D4": 43.2, "LC-ωPBE-D3(BJ)": 61.1, "CCSD(T)": 66.3, "ωB97M-V in C-PCM": 57.6}}, "net_reaction": {"about": "That bond's reaction with the neutral reagent, between separate molecules in the continuum with no explicit water, each at 1 mol/L but for water, which is pure. Against eight measured equilibria, ωB97M-V's net reactions are 28 kJ/mol (109%) too favourable for the four in which HF replaces a borate's OH, and 6 (47%) off on average for the rest.", "smiles": "O + O[SiH](O)F >> O[Si](O)(O)F + [H][H]", "free_energy_at_25_C_kJ_per_mol": {"ωB97M-V": -86.7, "PBE0-D3(BJ)": -80.4, "r²SCAN-D4": -94.3, "LC-ωPBE-D3(BJ)": -82.7, "CCSD(T)": -86.5, "ωB97M-V in C-PCM": -94.3}, "energy_without_thermal_terms_by_ωB97M-V_kJ_per_mol": -73.9}, "starts_in_the_search": 8891, "series": ["Si–H, with OH or F on the centre, in which what changes is the number of F groups on the centre", "Si(OH)₂F–H with each etchant"], "structures_ang": {"the separate cluster": ["O -0.357 -1.376 -0.333", "Si -0.081 0.226 -0.416", "O -0.320 1.043 0.971", "F 1.457 0.446 -0.872", "H 0.109 -1.949 0.297", "H -0.956 0.791 -1.438", "H 0.148 0.819 1.791"], "the reactants' complex": ["O 0.733 1.901 0.970", "Si -0.851 1.797 0.539", "O -1.497 0.355 0.624", "F -0.921 2.343 -1.014", "H -1.547 2.859 1.296", "O 2.062 -0.444 0.655", "O 1.358 -0.882 -1.996", "O -0.175 -1.584 1.837", "O -1.306 -1.166 -1.517", "H 1.285 1.080 0.854", "H -0.717 -0.839 1.434", "H 1.881 -0.623 -0.299", "H 1.484 -0.062 -2.495", "H 0.374 -0.969 -1.890", "H 1.367 -0.958 1.131", "H -0.225 -1.447 2.795", "H -1.427 -0.565 -0.717", "H -1.877 -0.796 -2.206"], "saddle 1": ["O -0.552 1.546 1.480", "Si -0.046 2.163 0.059", "O 1.378 1.622 -0.519", "F 0.370 3.679 0.517", "H -1.091 2.406 -0.939", "O 1.273 -2.321 1.083", "O 1.411 -0.918 -1.365", "O -1.225 -1.049 1.444", "O -0.957 -0.318 -0.915", "H -0.838 0.596 1.548", "H 1.466 0.698 -0.875", "H 0.385 -1.978 1.319", "H 1.633 -1.145 -2.280", "H 1.438 -1.929 0.199", "H -1.258 -0.830 0.419", "H -2.108 -1.346 1.706", "H 0.377 -0.747 -1.325", "H -1.654 -0.131 -1.557"], "intermediate 1": ["O 1.354 -0.482 0.773", "Si 0.037 -1.620 0.536", "O 0.209 -1.574 -1.151", "F -1.342 -2.722 0.341", "H 0.723 -2.705 1.286", "O -1.003 -0.522 1.302", "O -1.365 2.180 1.003", "O 1.240 2.102 -0.050", "O 0.588 0.842 -2.493", "H 2.213 -0.855 0.532", "H -1.905 -0.870 1.366", "H -0.428 -2.143 -1.608", "H -1.250 1.202 1.100", "H -2.040 2.283 0.316", "H 0.345 2.337 0.278", "H 1.343 1.167 0.271", "H 0.832 1.414 -1.733", "H 0.448 -0.034 -2.068"], "saddle 2": ["O -1.673 1.000 -1.230", "Si -0.118 1.457 -0.983", "O 0.261 2.188 0.434", "F -0.142 2.805 -1.920", "H -0.087 -0.435 0.333", "O 1.065 0.656 -1.787", "O -2.348 -1.326 0.161", "O 0.472 0.389 2.555", "O 1.611 -1.851 -0.689", "H -2.002 0.181 -0.798", "H 0.373 1.636 1.238", "H 1.346 -0.228 -1.462", "H -1.379 -1.128 0.338", "H -2.340 -2.109 -0.412", "H 1.395 0.166 2.754", "H 0.256 -0.134 1.724", "H 0.904 -1.414 -0.125", "H 2.406 -1.852 -0.133"], "intermediate 2": ["O 0.511 1.823 1.313", "Si 0.893 0.328 1.815", "O 2.003 -0.404 0.882", "F 1.613 0.534 3.242", "H -0.979 -0.186 -1.843", "O -0.403 -0.599 2.125", "O -0.236 2.071 -1.214", "O -2.225 -0.734 0.203", "O 1.142 -1.364 -1.431", "H 0.247 1.946 0.353", "H 1.697 -0.796 0.011", "H -1.110 -0.676 1.417", "H -0.540 1.144 -1.503", "H 0.513 2.275 -1.795", "H -1.728 -0.527 -0.660", "H -2.574 -1.630 0.079", "H 0.918 -2.306 -1.379", "H 0.257 -0.899 -1.614"], "saddle 3": ["O 0.796 1.977 1.427", "Si 0.372 0.430 1.730", "O 1.290 -0.686 1.038", "F 0.572 0.336 3.340", "H 0.582 -1.851 -0.763", "O -1.223 0.229 1.433", "O 0.786 2.488 -1.217", "O -1.780 -2.083 0.139", "O -0.138 0.120 -2.208", "H 0.821 2.228 0.464", "H 0.930 -1.272 0.124", "H -1.505 -0.633 1.029", "H 0.472 1.631 -1.607", "H 1.678 2.616 -1.573", "H -0.867 -2.115 -0.259", "H -1.831 -2.866 0.709", "H -1.106 0.107 -2.150", "H 0.152 -0.657 -1.655"], "the products' complex": ["O 1.171 2.046 -0.538", "Si 0.739 0.789 0.444", "O 2.098 -0.122 0.489", "F 0.614 1.463 1.936", "H -1.304 4.051 -0.303", "O -1.999 0.699 -2.082", "O -0.609 0.057 0.083", "O 1.755 -2.783 0.902", "O -0.852 -2.539 0.202", "H 0.490 2.715 -0.706", "H 2.000 -1.093 0.670", "H -1.349 0.891 -2.773", "H -1.450 0.469 -1.275", "H -1.627 3.462 -0.662", "H 1.833 -3.023 1.838", "H 0.781 -2.814 0.705", "H -1.493 -2.741 0.899", "H -0.797 -1.529 0.172"], "saddle 4": ["O 1.222 1.410 0.967", "Si 1.135 -0.121 1.546", "O 2.415 -1.150 1.296", "F 1.573 0.245 3.099", "H 0.767 -0.681 -0.341", "O -0.332 -0.754 1.914", "O 0.237 2.225 -1.446", "O -2.249 -1.419 0.078", "O -0.878 -0.147 -1.793", "H 0.883 1.640 0.066", "H 2.432 -1.553 0.416", "H -0.973 -1.009 1.205", "H -0.446 2.896 -1.290", "H -0.260 1.389 -1.687", "H -3.064 -0.940 0.288", "H -1.856 -0.944 -0.712", "H -0.684 -0.619 -2.618", "H 0.076 -0.469 -0.989"]}, "run_times": ["search by a learned potential (OrbMol-v2) plus a model of solvation, 2 runs (11 to 18 atoms): 298 to 953 s each on 16 vCPUs (AMD EPYC, Intel Xeon).", "convergence of saddles, with the descents to their ends, by B3LYP-D4 in C-PCM water, in PySCF, 4 runs (18 atoms): 460 to 519 s each on 4 vCPUs (AMD EPYC, Intel Xeon).", "relaxation of the lowest candidates by B3LYP-D4 in C-PCM water, in PySCF, 10 runs (2 to 18 atoms): 12 to 371 s each on 4 vCPUs (AMD EPYC).", "vibrations by B3LYP-D4 in C-PCM water, in PySCF, 8 runs (18 atoms): 161 to 291 s each on 16 vCPUs (AMD EPYC, Intel Xeon).", "search by a learned potential (OrbMol-v2) plus a model of solvation, 4 runs (2 to 8 atoms): 10 to 142 s each on 4 vCPUs (AMD EPYC).", "vibrations by B3LYP-D4 in C-PCM water, in PySCF, 5 runs (2 to 11 atoms): 4 to 101 s each on 4 vCPUs (AMD EPYC).", "def2-TZVPD single points in PySCF, in four functionals in SMD water, and in ωB97M-V also in C-PCM and a vacuum, 13 runs (2 to 18 atoms): 5 to 351 s each on 4 vCPUs (AMD EPYC)."]}